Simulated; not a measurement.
{"material": "amorphous Al₀.₇Ti₀.₃O₁.₄₁N₀.₁₆ on 4H-SiC", "family": "amorphous insulators on GaN and silicon carbide", "design": {"channel": "4H-SiC", "host": "Al", "guest": "Ti", "share": 0.3, "nitrogen": 0.1}, "what": "one periodic stack of amorphous Al₀.₇Ti₀.₃O₁.₄₁N₀.₁₆ and 4H-SiC(0001), with two interfaces", "formula": "Al30Ti13C120H24N8O71Si120", "method": "Quenched from the melt with the learned potential PET-MAD, and partly relaxed in r²SCAN with the channel's inner planes held. The barriers use this stack's line-up, HSE06 edges for the channel, and dielectric-dependent PBE0 edges for the vibrating glass. The channel is two mirrored halves, whose backs are capped with hydrogen and face each other across a gap.", "check_against_measurements": {"summary": "Barriers for holes were compared with 18 photoemission values from three groups, mostly of simple oxides on GaN. A change of insulator within one group's values was 0.63 eV off, against 1.03 eV for predicting no change, but among the metal oxides alone it was hardly better than predicting no change. Barriers for electrons failed the same check (1.6 eV off, no better than no change), and oxynitrides, the interface's own dipole and the other properties are unchecked.", "properties": {"barrier for holes": {"bar": "missed, with an error in a change of 0.63 eV, where 0.5 was allowed and predicting no change gives 1.03", "least_change_taken_as_resolved": "0.65 eV"}}, "failed": {"barrier for electrons": "an error in a change of 1.63 eV, against a bar of 0.50 and 1.60 for predicting no change"}}, "known_limit": "Against 12 measured cases on GaN and SiC, ten of this method's conduction edges were within about 0.8 eV, as often high as low. MgO's was about 3 eV too low, and that of an oxide of Al and Ti 1.5 eV too high. So a change in the barrier for electrons between insulators was no better than predicting none.", "caveats": ["By our own rule, a cell is partly crystallised if its cations' strongest Bragg peak is over half a perfect crystal's. Glassy ones have 0.15 to 0.4 of it, and some lie between.", "The hybrid's gaps of these glasses can miss those of real films by about 2 eV either way. Silica's is 9.9 eV against a measured 8.9 (Afanas'ev and Stesmans, 2000), and MgO's barriers on GaN are 2.3 eV for holes and 0.1 for electrons, against a measured 1.2 and 2.8 (Supardan and colleagues, 2019)."], "why_null": "On GaN, this method put the conduction edge about 3 eV too low for MgO, and 1.5 eV too high for an oxide of Al and Ti, so it gives no barrier for electrons for insulators like those.", "against_photoemission": "This very pair wasn't compared. In the check's Al₂O₃ on 4H-SiC, the insulator's conduction edge over the channel's valence edge is 0.82 eV below one group's measured value, and the barrier for holes is 0.71 eV above one group's measured value. Nitrogen moves the valence edge, and this design may miss by another amount.", "quench_ps": 13.8, "partly_crystallised": false, "strongest_bragg_peak_of_the_cations": 0.187, "barriers_ev": {"electrons": null, "holes": 1.999}, "r2scan_gap_at_one_k_point_ev": 1.385, "largest_force_left_ev_angstrom": 0.37, "structure_from_learned_potential": {"lattice_angstrom": [[9.228, 5.328, 0.0], [-9.228, 5.328, 0.0], [0.0, 0.0, 44.308]], "sites_fractional": [["Si", 0.001, 0.5061, 0.6195], ["Si", 0.168, 0.841, 0.6175], ["Si", 0.0017, 0.008, 0.6195], ["Si", 0.1635, 0.3386, 0.6183], ["Si", 0.331, 0.6742, 0.6179], ["Si", 0.3311, 0.1721, 0.6174], ["Si", 0.4992, 0.507, 0.6194], ["Si", 0.6639, 0.837, 0.6189], ["Si", 0.4997, 0.0101, 0.6188], ["Si", 0.6672, 0.3415, 0.6193], ["Si", 0.8363, 0.6751, 0.6185], ["Si", 0.8294, 0.1719, 0.6198], ["C", 0.1652, 0.6723, 0.6041], ["C", 0.3332, 0.0064, 0.6036], ["C", 0.1654, 0.1729, 0.604], ["C", 0.3325, 0.5059, 0.6049], ["C", 0.4988, 0.8409, 0.6044], ["C", 0.4993, 0.3398, 0.6051], ["C", 0.6665, 0.6704, 0.6046], ["C", 0.833, 0.005, 0.6059], ["C", 0.6661, 0.1737, 0.6044], ["C", 0.8345, 0.5063, 0.6048], ["C", 0.0014, 0.8416, 0.6043], ["C", 0.9974, 0.3376, 0.6048], ["Si", 0.1662, 0.6674, 0.5616], ["Si", 0.3335, 0.0009, 0.5613], ["Si", 0.166, 0.1674, 0.5616], ["Si", 0.3334, 0.5009, 0.5619], ["Si", 0.4998, 0.8349, 0.5619], ["Si", 0.5002, 0.3348, 0.562], ["Si", 0.6665, 0.6668, 0.5619], ["Si", 0.8333, 0.0009, 0.5624], ["Si", 0.6667, 0.1679, 0.5619], ["Si", 0.8335, 0.5008, 0.562], ["Si", 0.0001, 0.8348, 0.5617], ["Si", 0.9991, 0.3338, 0.562], ["C", 0.1667, 0.5, 0.5476], ["C", 0.3333, 0.8333, 0.5476], ["C", 0.1667, 1.0, 0.5476], ["C", 0.3333, 0.3333, 0.5476], ["C", 0.5, 0.6667, 0.5476], ["C", 0.5, 0.1667, 0.5476], ["C", 0.6667, 0.5, 0.5476], ["C", 0.8333, 0.8333, 0.5476], ["C", 0.6667, 1.0, 0.5476], ["C", 0.8333, 0.3333, 0.5476], ["C", 0.0, 0.6667, 0.5476], ["C", 0.0, 0.1667, 0.5476], ["Si", 0.1667, 0.5, 0.5048], ["Si", 0.3333, 0.8333, 0.5048], ["Si", 0.1667, 1.0, 0.5048], ["Si", 0.3333, 0.3333, 0.5048], ["Si", 0.5, 0.6667, 0.5048], ["Si", 0.5, 0.1667, 0.5048], ["Si", 0.6667, 0.5, 0.5048], ["Si", 0.8333, 0.8333, 0.5048], ["Si", 0.6667, 1.0, 0.5048], ["Si", 0.8333, 0.3333, 0.5048], ["Si", 0.0, 0.6667, 0.5048], ["Si", 0.0, 0.1667, 0.5048], ["C", 0.1667, 0.6667, 0.4906], ["C", 0.3333, 0.0, 0.4906], ["C", 0.1667, 0.1667, 0.4906], ["C", 0.3333, 0.5, 0.4906], ["C", 0.5, 0.8333, 0.4906], ["C", 0.5, 0.3333, 0.4906], ["C", 0.6667, 0.6667, 0.4906], ["C", 0.8333, 0.0, 0.4906], ["C", 0.6667, 0.1667, 0.4906], ["C", 0.8333, 0.5, 0.4906], ["C", 0.0, 0.8333, 0.4906], ["C", 0.0, 0.3333, 0.4906], ["Si", 0.1667, 0.6667, 0.448], ["Si", 0.3333, 0.0, 0.448], ["Si", 0.1667, 0.1667, 0.448], ["Si", 0.3333, 0.5, 0.448], ["Si", 0.5, 0.8333, 0.448], ["Si", 0.5, 0.3333, 0.448], ["Si", 0.6667, 0.6667, 0.448], ["Si", 0.8333, 0.0, 0.448], ["Si", 0.6667, 0.1667, 0.448], ["Si", 0.8333, 0.5, 0.448], ["Si", 0.0, 0.8333, 0.448], ["Si", 0.0, 0.3333, 0.448], ["C", 1.0, 0.5, 0.4339], ["C", 0.1667, 0.8333, 0.4339], ["C", 0.0, 0.0, 0.4339], ["C", 0.1667, 0.3333, 0.4339], ["C", 0.3333, 0.6667, 0.4339], ["C", 0.3333, 0.1667, 0.4339], ["C", 0.5, 0.5, 0.4339], ["C", 0.6667, 0.8333, 0.4339], ["C", 0.5, 1.0, 0.4339], ["C", 0.6667, 0.3333, 0.4339], ["C", 0.8333, 0.6667, 0.4339], ["C", 0.8333, 0.1667, 0.4339], ["Si", 1.0, 0.5, 0.3912], ["Si", 0.1667, 0.8333, 0.3912], ["Si", 0.0, 0.0, 0.3912], ["Si", 0.1667, 0.3333, 0.3912], ["Si", 0.3333, 0.6667, 0.3912], ["Si", 0.3333, 0.1667, 0.3912], ["Si", 0.5, 0.5, 0.3912], ["Si", 0.6667, 0.8333, 0.3912], ["Si", 0.5, 1.0, 0.3912], ["Si", 0.6667, 0.3333, 0.3912], ["Si", 0.8333, 0.6667, 0.3912], ["Si", 0.8333, 0.1667, 0.3912], ["C", 0.1667, 0.6667, 0.377], ["C", 0.3333, 0.0, 0.377], ["C", 0.1667, 0.1667, 0.377], ["C", 0.3333, 0.5, 0.377], ["C", 0.5, 0.8333, 0.377], ["C", 0.5, 0.3333, 0.377], ["C", 0.6667, 0.6667, 0.377], ["C", 0.8333, 0.0, 0.377], ["C", 0.6667, 0.1667, 0.377], ["C", 0.8333, 0.5, 0.377], ["C", 0.0, 0.8333, 0.377], ["C", 0.0, 0.3333, 0.377], ["H", 0.1667, 0.6667, 0.3528], ["H", 0.3333, 0.0, 0.3528], ["H", 0.1667, 0.1667, 0.3528], ["H", 0.3333, 0.5, 0.3528], ["H", 0.5, 0.8333, 0.3528], ["H", 0.5, 0.3333, 0.3528], ["H", 0.6667, 0.6667, 0.3528], ["H", 0.8333, 0.0, 0.3528], ["H", 0.6667, 0.1667, 0.3528], ["H", 0.8333, 0.5, 0.3528], ["H", 0.0, 0.8333, 0.3528], ["H", 0.0, 0.3333, 0.3528], ["Si", 0.0002, 0.5062, 0.9972], ["Si", 0.1671, 0.8356, 0.0013], ["Si", 0.9996, 0.9955, 0.0014], ["Si", 0.1642, 0.3317, 0.9992], ["Si", 0.3329, 0.6621, 0.0012], ["Si", 0.3319, 0.1633, 0.0004], ["Si", 0.4972, 0.4937, 0.9981], ["Si", 0.6642, 0.8255, 0.0018], ["Si", 0.4996, 0.994, 0.9997], ["Si", 0.6683, 0.328, 0.9996], ["Si", 0.827, 0.6624, 0.9987], ["Si", 0.836, 0.1627, 0.998], ["C", 0.168, 0.6673, 0.0136], ["C", 0.3354, 0.9996, 0.0142], ["C", 0.1664, 0.1656, 0.0142], ["C", 0.3323, 0.496, 0.0141], ["C", 0.4988, 0.8293, 0.015], ["C", 0.5002, 0.3296, 0.0134], ["C", 0.6622, 0.6596, 0.0144], ["C", 0.8322, 0.9962, 0.0139], ["C", 0.6682, 0.1614, 0.0131], ["C", 0.8321, 0.4976, 0.0134], ["C", 0.9976, 0.8289, 0.015], ["C", 0.9983, 0.3346, 0.0122], ["Si", 0.1664, 0.6663, 0.0566], ["Si", 0.3339, 0.0002, 0.057], ["Si", 0.167, 0.167, 0.0568], ["Si", 0.3334, 0.4993, 0.0567], ["Si", 0.4996, 0.8326, 0.0573], ["Si", 0.5002, 0.3331, 0.0564], ["Si", 0.6658, 0.6649, 0.0568], ["Si", 0.8331, 0.9997, 0.0568], ["Si", 0.6674, 0.166, 0.0563], ["Si", 0.8333, 0.4995, 0.0561], ["Si", 0.9992, 0.8322, 0.057], ["Si", 0.9993, 0.334, 0.0558], ["C", 0.1667, 0.5, 0.0709], ["C", 0.3333, 0.8333, 0.0709], ["C", 0.1667, 1.0, 0.0709], ["C", 0.3333, 0.3333, 0.0709], ["C", 0.5, 0.6667, 0.0709], ["C", 0.5, 0.1667, 0.0709], ["C", 0.6667, 0.5, 0.0709], ["C", 0.8333, 0.8333, 0.0709], ["C", 0.6667, 1.0, 0.0709], ["C", 0.8333, 0.3333, 0.0709], ["C", 0.0, 0.6667, 0.0709], ["C", 0.0, 0.1667, 0.0709], ["Si", 0.1667, 0.5, 0.1137], ["Si", 0.3333, 0.8333, 0.1137], ["Si", 0.1667, 1.0, 0.1137], ["Si", 0.3333, 0.3333, 0.1137], ["Si", 0.5, 0.6667, 0.1137], ["Si", 0.5, 0.1667, 0.1137], ["Si", 0.6667, 0.5, 0.1137], ["Si", 0.8333, 0.8333, 0.1137], ["Si", 0.6667, 1.0, 0.1137], ["Si", 0.8333, 0.3333, 0.1137], ["Si", 0.0, 0.6667, 0.1137], ["Si", 0.0, 0.1667, 0.1137], ["C", 0.1667, 0.6667, 0.1279], ["C", 0.3333, 0.0, 0.1279], ["C", 0.1667, 0.1667, 0.1279], ["C", 0.3333, 0.5, 0.1279], ["C", 0.5, 0.8333, 0.1279], ["C", 0.5, 0.3333, 0.1279], ["C", 0.6667, 0.6667, 0.1279], ["C", 0.8333, 0.0, 0.1279], ["C", 0.6667, 0.1667, 0.1279], ["C", 0.8333, 0.5, 0.1279], ["C", 0.0, 0.8333, 0.1279], ["C", 0.0, 0.3333, 0.1279], ["Si", 0.1667, 0.6667, 0.1705], ["Si", 0.3333, 0.0, 0.1705], ["Si", 0.1667, 0.1667, 0.1705], ["Si", 0.3333, 0.5, 0.1705], ["Si", 0.5, 0.8333, 0.1705], ["Si", 0.5, 0.3333, 0.1705], ["Si", 0.6667, 0.6667, 0.1705], ["Si", 0.8333, 0.0, 0.1705], ["Si", 0.6667, 0.1667, 0.1705], ["Si", 0.8333, 0.5, 0.1705], ["Si", 0.0, 0.8333, 0.1705], ["Si", 0.0, 0.3333, 0.1705], ["C", 1.0, 0.5, 0.1846], ["C", 0.1667, 0.8333, 0.1846], ["C", 0.0, 0.0, 0.1846], ["C", 0.1667, 0.3333, 0.1846], ["C", 0.3333, 0.6667, 0.1846], ["C", 0.3333, 0.1667, 0.1846], ["C", 0.5, 0.5, 0.1846], ["C", 0.6667, 0.8333, 0.1846], ["C", 0.5, 1.0, 0.1846], ["C", 0.6667, 0.3333, 0.1846], ["C", 0.8333, 0.6667, 0.1846], ["C", 0.8333, 0.1667, 0.1846], ["Si", 1.0, 0.5, 0.2273], ["Si", 0.1667, 0.8333, 0.2273], ["Si", 0.0, 0.0, 0.2273], ["Si", 0.1667, 0.3333, 0.2273], ["Si", 0.3333, 0.6667, 0.2273], ["Si", 0.3333, 0.1667, 0.2273], ["Si", 0.5, 0.5, 0.2273], ["Si", 0.6667, 0.8333, 0.2273], ["Si", 0.5, 1.0, 0.2273], ["Si", 0.6667, 0.3333, 0.2273], ["Si", 0.8333, 0.6667, 0.2273], ["Si", 0.8333, 0.1667, 0.2273], ["C", 0.1667, 0.6667, 0.2415], ["C", 0.3333, 0.0, 0.2415], ["C", 0.1667, 0.1667, 0.2415], ["C", 0.3333, 0.5, 0.2415], ["C", 0.5, 0.8333, 0.2415], ["C", 0.5, 0.3333, 0.2415], ["C", 0.6667, 0.6667, 0.2415], ["C", 0.8333, 0.0, 0.2415], ["C", 0.6667, 0.1667, 0.2415], ["C", 0.8333, 0.5, 0.2415], ["C", 0.0, 0.8333, 0.2415], ["C", 0.0, 0.3333, 0.2415], ["H", 0.1667, 0.6667, 0.2657], ["H", 0.3333, 0.0, 0.2657], ["H", 0.1667, 0.1667, 0.2657], ["H", 0.3333, 0.5, 0.2657], ["H", 0.5, 0.8333, 0.2657], ["H", 0.5, 0.3333, 0.2657], ["H", 0.6667, 0.6667, 0.2657], ["H", 0.8333, 0.0, 0.2657], ["H", 0.6667, 0.1667, 0.2657], ["H", 0.8333, 0.5, 0.2657], ["H", 0.0, 0.8333, 0.2657], ["H", 0.0, 0.3333, 0.2657], ["O", 0.2772, 0.8259, 0.8107], ["N", 0.8244, 0.6683, 0.9606], ["O", 0.3799, 0.8105, 0.7563], ["O", 0.0629, 0.256, 0.7061], ["Ti", 0.7525, 0.2241, 0.7477], ["N", 0.8227, 0.3635, 0.8977], ["Ti", 0.974, 0.8406, 0.6855], ["Al", 0.0448, 0.3896, 0.6849], ["O", 0.8105, 0.7713, 0.8223], ["O", 0.2803, 0.0214, 0.9031], ["O", 0.5307, 0.7748, 0.9114], ["O", 0.8149, 0.1749, 0.6566], ["O", 0.4758, 0.6403, 0.8027], ["O", 0.534, 0.1363, 0.8508], ["Al", 0.1268, 0.7763, 0.7878], ["O", 0.6202, 0.7732, 0.8617], ["Al", 0.2309, 0.6241, 0.7444], ["Ti", 0.6759, 0.1768, 0.6843], ["O", 0.4878, 0.7343, 0.7088], ["N", 0.6406, 0.0666, 0.7201], ["O", 0.863, 0.1323, 0.9064], ["O", 0.8403, 0.692, 0.76], ["O", 0.7814, 0.0544, 0.8486], ["Al", 0.5415, 0.2779, 0.7788], ["Ti", 0.7608, 0.2217, 0.9241], ["O", 0.9279, 0.2648, 0.7596], ["O", 0.4789, 0.3962, 0.7949], ["Al", 0.9292, 0.4318, 0.8614], ["Al", 0.4299, 0.5144, 0.7731], ["Ti", 0.6248, 0.7914, 0.8183], ["O", 0.009, 0.6971, 0.6994], ["O", 0.4763, 0.1825, 0.7011], ["O", 0.3686, 0.8631, 0.8726], ["Al", 0.4484, 0.9277, 0.789], ["O", 0.1509, 0.3283, 0.6556], ["O", 0.6536, 0.3087, 0.9624], ["Al", 0.4758, 0.8823, 0.7201], ["O", 0.3694, 0.1532, 0.7636], ["O", 0.3298, 0.676, 0.6553], ["Al", 0.2874, 0.1634, 0.7301], ["Ti", 0.6738, 0.1409, 0.8268], ["O", 0.4935, 0.9678, 0.963], ["N", 0.593, 0.1317, 0.7857], ["O", 0.9881, 0.995, 0.8635], ["O", 0.1602, 0.8492, 0.9641], ["O", 0.6312, 0.5842, 0.9037], ["O", 0.8322, 0.8152, 0.7088], ["Al", 0.4063, 0.3729, 0.8329], ["O", 0.2466, 0.4745, 0.7595], ["O", 0.1695, 0.3436, 0.9624], ["O", 0.6453, 0.8072, 0.9644], ["O", 0.1615, 0.1841, 0.755], ["Ti", 0.4472, 0.0445, 0.8862], ["O", 0.0804, 0.636, 0.7604], ["Al", 0.2188, 0.7676, 0.8501], ["O", 0.5419, 0.563, 0.7437], ["Ti", 0.5186, 0.3663, 0.6857], ["Ti", 0.885, 0.864, 0.786], ["O", 0.3093, 0.512, 0.9063], ["O", 0.803, 0.8849, 0.9174], ["O", 0.4923, 0.516, 0.6576], ["Al", 0.4985, 0.8209, 0.9471], ["O", 0.3328, 0.1566, 0.962], ["O", 0.3214, 0.1684, 0.6547], ["O", 0.9645, 0.6457, 0.8069], ["Al", 0.1623, 0.1903, 0.6798], ["O", 0.0118, 0.0027, 0.9647], ["Ti", 0.6675, 0.4384, 0.8856], ["O", 0.3743, 0.4978, 0.8547], ["O", 0.7274, 0.8679, 0.7788], ["N", 0.6684, 0.3549, 0.6584], ["N", 0.484, 0.4764, 0.9586], ["O", 0.1822, 0.8515, 0.6549], ["O", 0.3313, 0.3087, 0.7032], ["O", 0.008, 0.5439, 0.9611], ["O", 0.6843, 0.5115, 0.7043], ["O", 0.1008, 0.086, 0.9151], ["Al", 0.496, 0.6231, 0.886], ["O", 0.1036, 0.9243, 0.7818], ["Al", 0.1755, 0.699, 0.6812], ["Ti", 0.9826, 0.1278, 0.8424], ["O", 0.8557, 0.6908, 0.6552], ["Al", 0.9427, 0.0652, 0.9335], ["Al", 0.9165, 0.706, 0.84], ["O", 0.13, 0.5771, 0.8598], ["Al", 0.0958, 0.298, 0.7452], ["N", 0.0144, 0.5155, 0.6583], ["Al", 0.3208, 0.4855, 0.9452], ["Al", 0.1785, 0.1148, 0.7905], ["Al", 0.9961, 0.6947, 0.9458], ["Al", 0.7122, 0.6566, 0.7302], ["O", 0.0521, 0.3118, 0.8604], ["O", 0.32, 0.8661, 0.7006], ["O", 0.0913, 0.828, 0.8548], ["Al", 0.489, 0.6826, 0.6728], ["O", 0.4951, 0.0332, 0.6558], ["O", 0.557, 0.9167, 0.8172], ["O", 0.9884, 0.0633, 0.8024], ["O", 0.7285, 0.3921, 0.7639], ["O", 0.8275, 0.32, 0.8303], ["O", 0.5365, 0.2762, 0.9097], ["Ti", 0.7082, 0.9442, 0.8898], ["Al", 0.1737, 0.0042, 0.9401], ["Al", 0.2096, 0.4666, 0.8713], ["O", 0.6429, 0.819, 0.6548], ["O", 0.8479, 0.5554, 0.8627], ["Al", 0.7085, 0.7085, 0.9373], ["O", 0.6047, 0.044, 0.906], ["N", 0.8319, 0.3453, 0.7062], ["Al", 0.5, 0.3139, 0.9463], ["O", 0.1748, 0.0305, 0.7015], ["O", 0.3473, 0.6578, 0.9628], ["O", 0.033, 0.8109, 0.9155], ["O", 0.1663, 0.5582, 0.7072], ["O", 0.2418, 0.214, 0.8248], ["Al", 0.8857, 0.56, 0.7712], ["Ti", 0.8448, 0.4985, 0.6829], ["Al", 0.0929, 0.9464, 0.8871], ["O", 0.8479, 0.1545, 0.9608], ["O", 0.5562, 0.3984, 0.8541], ["O", 0.0196, 0.0184, 0.657], ["Al", 0.3331, 0.0181, 0.6785]]}, "structure_after_r2scan": {"lattice_angstrom": [[9.228, 5.328, 0.0], [-9.228, 5.328, 0.0], [0.0, 0.0, 44.308]], "sites_fractional": [["Si", 0.0014, 0.4997, 0.6197], ["Si", 0.1679, 0.8354, 0.6174], ["Si", 0.0015, 0.0023, 0.6195], ["Si", 0.1649, 0.3333, 0.6177], ["Si", 0.3314, 0.6692, 0.6176], ["Si", 0.3313, 0.1672, 0.6173], ["Si", 0.4995, 0.5018, 0.6189], ["Si", 0.6634, 0.8319, 0.6189], ["Si", 0.4994, 0.0048, 0.6183], ["Si", 0.6676, 0.3359, 0.6193], ["Si", 0.8365, 0.6704, 0.6187], ["Si", 0.8289, 0.166, 0.6196], ["C", 0.1652, 0.6674, 0.6042], ["C", 0.3328, 0.0019, 0.6036], ["C", 0.1658, 0.1679, 0.604], ["C", 0.3329, 0.5016, 0.6046], ["C", 0.4989, 0.8366, 0.6044], ["C", 0.4996, 0.3352, 0.6051], ["C", 0.6671, 0.6665, 0.6047], ["C", 0.8327, 0.0, 0.606], ["C", 0.666, 0.1689, 0.6042], ["C", 0.8349, 0.5019, 0.6051], ["C", 0.0015, 0.8368, 0.6044], ["C", 0.9979, 0.3322, 0.6048], ["Si", 0.1661, 0.6665, 0.5616], ["Si", 0.3333, 0.0002, 0.5613], ["Si", 0.166, 0.1665, 0.5615], ["Si", 0.3334, 0.5002, 0.5617], ["Si", 0.4998, 0.8342, 0.5618], ["Si", 0.5003, 0.334, 0.5619], ["Si", 0.6667, 0.6662, 0.562], ["Si", 0.8333, 1.0, 0.5624], ["Si", 0.6667, 0.1671, 0.5618], ["Si", 0.8337, 0.5001, 0.5622], ["Si", 0.0002, 0.8341, 0.5618], ["Si", 0.9991, 0.3329, 0.562], ["C", 0.1667, 0.5, 0.5476], ["C", 0.3333, 0.8333, 0.5476], ["C", 0.1667, 1.0, 0.5476], ["C", 0.3333, 0.3333, 0.5476], ["C", 0.5, 0.6667, 0.5476], ["C", 0.5, 0.1667, 0.5476], ["C", 0.6667, 0.5, 0.5476], ["C", 0.8333, 0.8333, 0.5476], ["C", 0.6667, 1.0, 0.5476], ["C", 0.8333, 0.3333, 0.5476], ["C", 0.0, 0.6667, 0.5476], ["C", 0.0, 0.1667, 0.5476], ["Si", 0.1667, 0.5, 0.5048], ["Si", 0.3333, 0.8333, 0.5048], ["Si", 0.1667, 1.0, 0.5048], ["Si", 0.3333, 0.3333, 0.5048], ["Si", 0.5, 0.6667, 0.5048], ["Si", 0.5, 0.1667, 0.5048], ["Si", 0.6667, 0.5, 0.5048], ["Si", 0.8333, 0.8333, 0.5048], ["Si", 0.6667, 1.0, 0.5048], ["Si", 0.8333, 0.3333, 0.5048], ["Si", 0.0, 0.6667, 0.5048], ["Si", 0.0, 0.1667, 0.5048], ["C", 0.1667, 0.6667, 0.4906], ["C", 0.3333, 0.0, 0.4906], ["C", 0.1667, 0.1667, 0.4906], ["C", 0.3333, 0.5, 0.4906], ["C", 0.5, 0.8333, 0.4906], ["C", 0.5, 0.3333, 0.4906], ["C", 0.6667, 0.6667, 0.4906], ["C", 0.8333, 0.0, 0.4906], ["C", 0.6667, 0.1667, 0.4906], ["C", 0.8333, 0.5, 0.4906], ["C", 0.0, 0.8333, 0.4906], ["C", 0.0, 0.3333, 0.4906], ["Si", 0.1667, 0.6667, 0.448], ["Si", 0.3333, 0.0, 0.448], ["Si", 0.1667, 0.1667, 0.448], ["Si", 0.3333, 0.5, 0.448], ["Si", 0.5, 0.8333, 0.448], ["Si", 0.5, 0.3333, 0.448], ["Si", 0.6667, 0.6667, 0.448], ["Si", 0.8333, 0.0, 0.448], ["Si", 0.6667, 0.1667, 0.448], ["Si", 0.8333, 0.5, 0.448], ["Si", 0.0, 0.8333, 0.448], ["Si", 0.0, 0.3333, 0.448], ["C", 1.0, 0.5, 0.4339], ["C", 0.1667, 0.8333, 0.4339], ["C", 0.0, 0.0, 0.4339], ["C", 0.1667, 0.3333, 0.4339], ["C", 0.3333, 0.6667, 0.4339], ["C", 0.3333, 0.1667, 0.4339], ["C", 0.5, 0.5, 0.4339], ["C", 0.6667, 0.8333, 0.4339], ["C", 0.5, 1.0, 0.4339], ["C", 0.6667, 0.3333, 0.4339], ["C", 0.8333, 0.6667, 0.4339], ["C", 0.8333, 0.1667, 0.4339], ["Si", 1.0, 0.5, 0.3912], ["Si", 0.1667, 0.8333, 0.3912], ["Si", 0.0, 0.0, 0.3912], ["Si", 0.1667, 0.3333, 0.3912], ["Si", 0.3333, 0.6667, 0.3912], ["Si", 0.3333, 0.1667, 0.3912], ["Si", 0.5, 0.5, 0.3912], ["Si", 0.6667, 0.8333, 0.3912], ["Si", 0.5, 1.0, 0.3912], ["Si", 0.6667, 0.3333, 0.3912], ["Si", 0.8333, 0.6667, 0.3912], ["Si", 0.8333, 0.1667, 0.3912], ["C", 0.1667, 0.6667, 0.377], ["C", 0.3333, 0.0, 0.377], ["C", 0.1667, 0.1667, 0.377], ["C", 0.3333, 0.5, 0.377], ["C", 0.5, 0.8333, 0.377], ["C", 0.5, 0.3333, 0.377], ["C", 0.6667, 0.6667, 0.377], ["C", 0.8333, 0.0, 0.377], ["C", 0.6667, 0.1667, 0.377], ["C", 0.8333, 0.5, 0.377], ["C", 0.0, 0.8333, 0.377], ["C", 0.0, 0.3333, 0.377], ["H", 0.1667, 0.6667, 0.3528], ["H", 0.3333, 0.0, 0.3528], ["H", 0.1667, 0.1667, 0.3528], ["H", 0.3333, 0.5, 0.3528], ["H", 0.5, 0.8333, 0.3528], ["H", 0.5, 0.3333, 0.3528], ["H", 0.6667, 0.6667, 0.3528], ["H", 0.8333, 0.0, 0.3528], ["H", 0.6667, 0.1667, 0.3528], ["H", 0.8333, 0.5, 0.3528], ["H", 0.0, 0.8333, 0.3528], ["H", 0.0, 0.3333, 0.3528], ["Si", 0.0008, 0.5062, 0.9982], ["Si", 0.1652, 0.837, 0.0006], ["Si", 0.9972, 0.0003, 0.0011], ["Si", 0.1657, 0.3349, 0.9991], ["Si", 0.3359, 0.6679, 0.0004], ["Si", 0.3338, 0.1668, 0.0005], ["Si", 0.5005, 0.4994, 0.9987], ["Si", 0.6679, 0.8327, 0.0016], ["Si", 0.5002, 0.9964, 0.0001], ["Si", 0.6702, 0.3325, 0.0008], ["Si", 0.8282, 0.6648, 0.9989], ["Si", 0.8315, 0.1698, 0.999], ["C", 0.1696, 0.6706, 0.0133], ["C", 0.3341, 0.001, 0.0137], ["C", 0.1675, 0.1681, 0.0136], ["C", 0.3339, 0.5003, 0.0139], ["C", 0.5005, 0.8323, 0.015], ["C", 0.5008, 0.3334, 0.0135], ["C", 0.6644, 0.665, 0.0145], ["C", 0.8321, 0.0027, 0.0142], ["C", 0.6648, 0.1647, 0.0144], ["C", 0.8337, 0.5003, 0.0142], ["C", 0.9977, 0.8328, 0.0145], ["C", 0.9997, 0.3364, 0.0127], ["Si", 0.167, 0.6671, 0.0564], ["Si", 0.3334, 0.0001, 0.0567], ["Si", 0.167, 0.1671, 0.0565], ["Si", 0.3338, 0.5003, 0.0565], ["Si", 0.4999, 0.8328, 0.0572], ["Si", 0.5001, 0.3336, 0.0566], ["Si", 0.666, 0.6658, 0.0568], ["Si", 0.833, 0.0007, 0.0568], ["Si", 0.6665, 0.1661, 0.0568], ["Si", 0.8336, 0.5, 0.0565], ["Si", 0.9991, 0.8327, 0.0567], ["Si", 0.9996, 0.3341, 0.056], ["C", 0.1667, 0.5, 0.0709], ["C", 0.3333, 0.8333, 0.0709], ["C", 0.1667, 1.0, 0.0709], ["C", 0.3333, 0.3333, 0.0709], ["C", 0.5, 0.6667, 0.0709], ["C", 0.5, 0.1667, 0.0709], ["C", 0.6667, 0.5, 0.0709], ["C", 0.8333, 0.8333, 0.0709], ["C", 0.6667, 1.0, 0.0709], ["C", 0.8333, 0.3333, 0.0709], ["C", 0.0, 0.6667, 0.0709], ["C", 0.0, 0.1667, 0.0709], ["Si", 0.1667, 0.5, 0.1137], ["Si", 0.3333, 0.8333, 0.1137], ["Si", 0.1667, 1.0, 0.1137], ["Si", 0.3333, 0.3333, 0.1137], ["Si", 0.5, 0.6667, 0.1137], ["Si", 0.5, 0.1667, 0.1137], ["Si", 0.6667, 0.5, 0.1137], ["Si", 0.8333, 0.8333, 0.1137], ["Si", 0.6667, 1.0, 0.1137], ["Si", 0.8333, 0.3333, 0.1137], ["Si", 0.0, 0.6667, 0.1137], ["Si", 0.0, 0.1667, 0.1137], ["C", 0.1667, 0.6667, 0.1279], ["C", 0.3333, 0.0, 0.1279], ["C", 0.1667, 0.1667, 0.1279], ["C", 0.3333, 0.5, 0.1279], ["C", 0.5, 0.8333, 0.1279], ["C", 0.5, 0.3333, 0.1279], ["C", 0.6667, 0.6667, 0.1279], ["C", 0.8333, 0.0, 0.1279], ["C", 0.6667, 0.1667, 0.1279], ["C", 0.8333, 0.5, 0.1279], ["C", 0.0, 0.8333, 0.1279], ["C", 0.0, 0.3333, 0.1279], ["Si", 0.1667, 0.6667, 0.1705], ["Si", 0.3333, 0.0, 0.1705], ["Si", 0.1667, 0.1667, 0.1705], ["Si", 0.3333, 0.5, 0.1705], ["Si", 0.5, 0.8333, 0.1705], ["Si", 0.5, 0.3333, 0.1705], ["Si", 0.6667, 0.6667, 0.1705], ["Si", 0.8333, 0.0, 0.1705], ["Si", 0.6667, 0.1667, 0.1705], ["Si", 0.8333, 0.5, 0.1705], ["Si", 0.0, 0.8333, 0.1705], ["Si", 0.0, 0.3333, 0.1705], ["C", 1.0, 0.5, 0.1846], ["C", 0.1667, 0.8333, 0.1846], ["C", 0.0, 0.0, 0.1846], ["C", 0.1667, 0.3333, 0.1846], ["C", 0.3333, 0.6667, 0.1846], ["C", 0.3333, 0.1667, 0.1846], ["C", 0.5, 0.5, 0.1846], ["C", 0.6667, 0.8333, 0.1846], ["C", 0.5, 1.0, 0.1846], ["C", 0.6667, 0.3333, 0.1846], ["C", 0.8333, 0.6667, 0.1846], ["C", 0.8333, 0.1667, 0.1846], ["Si", 1.0, 0.5, 0.2273], ["Si", 0.1667, 0.8333, 0.2273], ["Si", 0.0, 0.0, 0.2273], ["Si", 0.1667, 0.3333, 0.2273], ["Si", 0.3333, 0.6667, 0.2273], ["Si", 0.3333, 0.1667, 0.2273], ["Si", 0.5, 0.5, 0.2273], ["Si", 0.6667, 0.8333, 0.2273], ["Si", 0.5, 1.0, 0.2273], ["Si", 0.6667, 0.3333, 0.2273], ["Si", 0.8333, 0.6667, 0.2273], ["Si", 0.8333, 0.1667, 0.2273], ["C", 0.1667, 0.6667, 0.2415], ["C", 0.3333, 0.0, 0.2415], ["C", 0.1667, 0.1667, 0.2415], ["C", 0.3333, 0.5, 0.2415], ["C", 0.5, 0.8333, 0.2415], ["C", 0.5, 0.3333, 0.2415], ["C", 0.6667, 0.6667, 0.2415], ["C", 0.8333, 0.0, 0.2415], ["C", 0.6667, 0.1667, 0.2415], ["C", 0.8333, 0.5, 0.2415], ["C", 0.0, 0.8333, 0.2415], ["C", 0.0, 0.3333, 0.2415], ["H", 0.1667, 0.6667, 0.2657], ["H", 0.3333, 0.0, 0.2657], ["H", 0.1667, 0.1667, 0.2657], ["H", 0.3333, 0.5, 0.2657], ["H", 0.5, 0.8333, 0.2657], ["H", 0.5, 0.3333, 0.2657], ["H", 0.6667, 0.6667, 0.2657], ["H", 0.8333, 0.0, 0.2657], ["H", 0.6667, 0.1667, 0.2657], ["H", 0.8333, 0.5, 0.2657], ["H", 0.0, 0.8333, 0.2657], ["H", 0.0, 0.3333, 0.2657], ["O", 0.2794, 0.7807, 0.8108], ["N", 0.821, 0.6625, 0.961], ["O", 0.3805, 0.7836, 0.7559], ["O", 0.0654, 0.2409, 0.705], ["Ti", 0.7544, 0.1996, 0.7468], ["N", 0.8112, 0.3133, 0.8987], ["Ti", 0.9754, 0.8263, 0.6858], ["Al", 0.0638, 0.3814, 0.6829], ["O", 0.8112, 0.7265, 0.8241], ["O", 0.2871, 0.9721, 0.9038], ["O", 0.5462, 0.7207, 0.9162], ["O", 0.8133, 0.1656, 0.6565], ["O", 0.4686, 0.5998, 0.8045], ["O", 0.5537, 0.0872, 0.8545], ["Al", 0.1306, 0.7389, 0.7876], ["O", 0.6089, 0.7221, 0.8621], ["Al", 0.2372, 0.5966, 0.7436], ["Ti", 0.6728, 0.1622, 0.6842], ["O", 0.4857, 0.7136, 0.7089], ["N", 0.6386, 0.0468, 0.7192], ["O", 0.8476, 0.0716, 0.9092], ["O", 0.8445, 0.6581, 0.7592], ["O", 0.788, 0.0021, 0.8495], ["Al", 0.5414, 0.242, 0.78], ["Ti", 0.7175, 0.1991, 0.9297], ["O", 0.9279, 0.2345, 0.7587], ["O", 0.4796, 0.3622, 0.7954], ["Al", 0.9268, 0.3797, 0.8631], ["Al", 0.4291, 0.4809, 0.7738], ["Ti", 0.6243, 0.7468, 0.8196], ["O", 0.0107, 0.6822, 0.6994], ["O", 0.4736, 0.1679, 0.7014], ["O", 0.3681, 0.8052, 0.8724], ["Al", 0.4503, 0.8901, 0.7898], ["O", 0.1582, 0.3207, 0.6551], ["O", 0.6604, 0.319, 0.9635], ["Al", 0.4742, 0.8627, 0.7198], ["O", 0.3705, 0.1264, 0.7632], ["O", 0.3295, 0.6665, 0.6551], ["Al", 0.2977, 0.1452, 0.729], ["Ti", 0.6825, 0.0954, 0.8267], ["O", 0.497, 0.9728, 0.9635], ["N", 0.5881, 0.0944, 0.7876], ["O", 0.0078, 0.9576, 0.8628], ["O", 0.1564, 0.8481, 0.9627], ["O", 0.6151, 0.5176, 0.9038], ["O", 0.8361, 0.7992, 0.7102], ["Al", 0.4021, 0.327, 0.833], ["O", 0.2487, 0.445, 0.7588], ["O", 0.1796, 0.3513, 0.9627], ["O", 0.6595, 0.8222, 0.9643], ["O", 0.1621, 0.1546, 0.7537], ["Ti", 0.4485, 0.9837, 0.8867], ["O", 0.0829, 0.6006, 0.7597], ["Al", 0.2177, 0.715, 0.8494], ["O", 0.5458, 0.5442, 0.7453], ["Ti", 0.5179, 0.3547, 0.6851], ["Ti", 0.8871, 0.8209, 0.7878], ["O", 0.308, 0.4859, 0.9061], ["O", 0.8089, 0.8271, 0.9131], ["O", 0.4922, 0.506, 0.6573], ["Al", 0.5169, 0.8333, 0.9446], ["O", 0.3455, 0.1652, 0.9615], ["O", 0.3226, 0.1618, 0.6547], ["O", 0.9658, 0.6072, 0.8061], ["Al", 0.1665, 0.1759, 0.6791], ["O", 0.998, 0.007, 0.965], ["Ti", 0.6652, 0.3876, 0.8843], ["O", 0.3711, 0.4457, 0.856], ["O", 0.7275, 0.8199, 0.7799], ["N", 0.6689, 0.3429, 0.6586], ["N", 0.4969, 0.4888, 0.9585], ["O", 0.1824, 0.8411, 0.655], ["O", 0.3338, 0.2956, 0.7035], ["O", 0.0079, 0.5381, 0.9622], ["O", 0.6836, 0.4974, 0.704], ["O", 0.1091, 0.0348, 0.9143], ["Al", 0.4918, 0.5746, 0.8866], ["O", 0.1089, 0.8879, 0.782], ["Al", 0.1766, 0.6856, 0.681], ["Ti", 0.994, 0.0856, 0.8422], ["O", 0.8559, 0.6822, 0.6555], ["Al", 0.9432, 0.0027, 0.9284], ["Al", 0.9176, 0.6573, 0.8404], ["O", 0.1251, 0.5264, 0.8593], ["Al", 0.097, 0.2697, 0.7445], ["N", 0.015, 0.5014, 0.6587], ["Al", 0.3276, 0.4949, 0.9456], ["Al", 0.1789, 0.0783, 0.7884], ["Al", 0.9856, 0.6758, 0.9453], ["Al", 0.715, 0.6387, 0.7313], ["O", 0.0508, 0.2617, 0.8629], ["O", 0.3223, 0.8523, 0.7002], ["O", 0.0959, 0.781, 0.8535], ["Al", 0.489, 0.6707, 0.6723], ["O", 0.4939, 0.0249, 0.6554], ["O", 0.5637, 0.8782, 0.8167], ["O", 0.987, 0.021, 0.8015], ["O", 0.7272, 0.3581, 0.7652], ["O", 0.836, 0.2715, 0.8309], ["O", 0.5458, 0.2317, 0.9141], ["Ti", 0.7144, 0.9017, 0.8904], ["Al", 0.2204, 0.008, 0.9393], ["Al", 0.2075, 0.4213, 0.8718], ["O", 0.6404, 0.8106, 0.6548], ["O", 0.8404, 0.4995, 0.8612], ["Al", 0.6796, 0.6723, 0.9387], ["O", 0.5841, 0.9727, 0.9118], ["N", 0.8216, 0.3277, 0.7077], ["Al", 0.5141, 0.3252, 0.9454], ["O", 0.1781, 0.0147, 0.7007], ["O", 0.3576, 0.6684, 0.962], ["O", 0.0149, 0.7387, 0.9096], ["O", 0.1732, 0.5429, 0.7061], ["O", 0.2354, 0.1745, 0.8234], ["Al", 0.8889, 0.5258, 0.7701], ["Ti", 0.8439, 0.4818, 0.6836], ["Al", 0.0953, 0.8896, 0.8871], ["O", 0.8209, 0.1778, 0.9623], ["O", 0.5408, 0.3278, 0.8543], ["O", 0.0211, 0.0094, 0.657], ["Al", 0.3327, 0.0036, 0.6781]]}, "definitions": "The barrier for holes is the channel's valence edge less the insulator's, and that for electrons is the insulator's conduction edge less the channel's. By our own rule, the glass's valence edge passes over one filled level for every 20 anions, which in oxides usually puts it 0.2 to 0.7 eV under the highest, and with nitrogen can put it further. Its conduction edge passes over up to as many empty levels that are spread over fewer than ten atoms.", "run_times": ["r²SCAN and HSE06 on the channel's crystal (8 atoms): 8 s on 16 vCPUs (Intel Xeon).", "melt, quench and vibrations of the glass with PET-MAD, 6 runs (121 atoms): 2,040 to 2,513 s each on 4 vCPUs (AMD EPYC).", "r²SCAN relaxation of the glass in the DFT code, 6 runs (121 atoms): 172 to 491 s each on 16 vCPUs (AMD EPYC, Intel Xeon).", "levels of the glass in the DFT code, once with HSE06 and twice with dielectric-dependent PBE0, 6 runs (121 atoms): 249 to 931 s each on 16 vCPUs (AMD EPYC, Intel Xeon).", "melt and quench of the insulator on the channel with PET-MAD, 10 runs (290 atoms): 516 to 2,586 s each on 16 vCPUs (AMD EPYC, Intel Xeon).", "r²SCAN relaxation of the stack in the DFT code, 10 runs (386 atoms): 250 to 949 s each on 16 vCPUs (Intel Xeon)."]}